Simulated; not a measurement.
{"formula": "Sc5N4", "space_group": "R-3m", "property": "optical response and colour of a metal", "method": {"name": "r²SCAN", "program": "dft", "known_error": "In our tests on 21 metals, its reflectance near 633 nm missed the measured one by 4 percentage points in the median, but by 19 to 28 in copper, TiN and AuAl₂, and in an earlier test by 38 in VN."}, "notes": ["The spectrum is that of independent particles, without local fields or spin–orbit coupling. The free electrons' damping isn't calculated, but taken as 0.1 eV. The transitions between bands are smeared by 0.1 eV, and their lifetimes, which would smooth peaks and dips, are left out.", "A reflectance is a flat surface's at normal incidence, and the colour is that of its mirror reflection in daylight. They and ε are means over polarisations. The film is free-standing and has that mean ε, and the sunlight is AM1.5G. The sphere is far smaller than the wavelength, and a value for a range is a mean over photon energy. The dip is the lowest clear local minimum from 390 to 750 nm, and its place is only rough.", "The lowest plasmon is taken as the first energy at which ε₁ rises through zero with an ε₂ under 2, or under 5 if that zero is sharp. The strongest peak of energy loss can lie far higher. Over 8 eV ε₁ often grazes zero, so the plasmon can be many eV wide, and another zero could have counted. Its energy hasn't been tested against measurement."], "values": {"unscreened_plasma_energy_of_free_electrons_eV": 2.42, "least_unscreened_plasma_energy_over_polarisations_eV": 1.29, "polarisation_of_plasmon_and_onset": "across c", "lowest_plasmon_eV": 12.8, "interband_onset_eV": null, "reflectance_percent": {"450 nm": 17, "550 nm": 13, "633 nm": 31, "650 nm": 38}, "permittivity_at_633_nm": {"ε1": -0.72, "ε2": 3.5}, "dip_in_reflectance": {"wavelength_nm": 550, "reflectance_percent": 13}, "interband_ε2": {"0.5 eV": 33, "0.75 eV": 24, "1 eV": 25, "1.25 eV": 10, "1.5 eV": 10, "2 eV": 3.1, "3 eV": 2.9, "5 eV": 6.4}, "plasmonic_quality_−ε1/ε2_at_633_nm": 0.21, "colour_CIELAB": {"L*": 48, "a*": 19, "b*": -1, "C*": 19}, "sunlight_absorbed_by_an_opaque_piece_percent": 60, "daylight_through_a_10_nm_film_percent": 75, "width_of_hyperbolic_range_eV": 0.0, "absorption_of_a_small_sphere_in_water_um2_per_um3": {"400 to 700 nm": 17, "700 to 1350 nm": 13}, "mean_interband_ε2_from_800_to_2500_nm": 19}, "structure": {"cell": {"a": 3.203, "c": 39.28}, "sites": [["Sc", "3a", 0, 0, 0], ["Sc", "6c", 0, 0, 0.2045], ["Sc", "6c", 0, 0, 0.3976], ["N", "6c", 0, 0, 0.1008], ["N", "6c", 0, 0, 0.2999]], "relaxed_in": "r²SCAN", "starting_structure": "a calculated one, made by putting other elements into a structure from the Materials Project or the Crystallography Open Database and relaxing it with the learned potential PET-OMat"}, "ground_state": {"method": "r²SCAN", "program": "dft", "energy_above_hull_meV_per_atom": 16, "magnetic_order": "none"}, "notes_on_the_results": {"notes": ["The free electrons' plasma energy is 2.42 eV (2.8 across c and 1.3 along c). The plasmon is given for light polarised across c, where the crystal conducts best. That polarisation's ε₁ first rises through zero at 0.83 eV, but with an ε₂ of 13 that is too damped to count as a plasmon. The lowest zero that is sharp, or has little loss, is the plasmon at 12.80 eV. By axis, the lowest plasmons are: none under 8 eV (a zero at 0.83 eV is too damped) across c and 1.99 eV along c.", "For light polarised across c, the ε₂ of the transitions between bands is already over 1 at 0.3 eV, the lowest energy that is looked at, so no onset is given. A clear window, in which it stays under 1 just above the plasmon, is looked for only where the plasmon lies under 5 eV.", "At 633 nm, depending on the polarisation, it reflects 33% across c and 27% along c, a contrast of 6 points.", "Between 0.5 and 5 eV, a small sphere of it in water absorbs with its most prominent peak at 1.88 eV, where its cross-section for each volume is 42 μm² per μm³ and ε is −2.0 + 3.4i for the polarisation that absorbs most. The sphere's plasmon needs ε₁ near −3.5 and a small ε₂.", "From 0.3 eV, the lowest energy that is looked at, to 1.00 eV, ε₁ is negative for one polarisation and positive for another, and that is the widest of several such stretches. But to count as hyperbolic it has to be larger in size than ε₂ in both, and no such range is 0.05 eV wide. Within that stretch it comes nearest at 0.42 eV, where ε is −25 + 41i across c and 25 + 46i along c."]}, "run_times": {"this_property": ["r²SCAN single point with independent-particle optics (9 atoms, 675 k-points, 63 empty bands): 10 min on 4 vCPUs (AMD EPYC)."]}}